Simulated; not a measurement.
{"formula": "V6Mo2Mn", "space_group": "C2/m", "property": "orbital make-up of the electronic states", "method": {"name": "r²SCAN, with Löwdin's projections of the states", "program": "our DFT code", "known_error": "In our tests on 61 crystals, our DFT code and VASP agreed within 0.05 eV on a centre and 1 point on a share nine times in ten, but another choice of orbitals often changes a share by 10 to 60% of itself, and typically moves a centre by 0.1 eV, or by 0.3 for an early metal's d and 0.7 for a metal's p."}, "notes": ["Our DFT code projects the states on free atoms' orbitals, made orthogonal by Löwdin's method, and our own script averages over energy, so counts and shares are approximate.", "A shell's centre is the mean energy of the middle 80% of its filled states, over all its element's atoms, and its marks are the means around their 10% and 90% points. Its count includes its share of the bonds, so a formally empty shell has one too.", "Energies are from the Fermi level, and states are counted down to −12 eV, or −17 for V 3d and Mo 4d. A shell may have gaps between its marks, so its centre is a mean and needn't be a level. Weight in a distant band can pull a mark far out, and the centre too.", "Densities of states are of both spins, and are converged to about 5%, except beside narrow peaks and in dips. Those at the Fermi level are averaged over about 0.1 eV, so beside a steep edge they take in its tail.", "The rest of the states lies in shells that aren't named, such as most elements' outer s, or in no orbital, as between the atoms. Most metals' empty p shells aren't projected on, so their neighbours' counts and shares take in part of that weight.", "The remaining notes are on the crystal's structure and ground state.", "r²SCAN can give a metal moments that are too large, or that the real one lacks, and can choose the wrong order."], "structure": {"cell": {"a": 8.822, "b": 4.327, "c": 7.725, "beta": 124.45}, "sites": [["V", "4i", 0.0042, 0, 0.6705], ["V", "4i", 0.331, 0, 0.1077], ["V", "4i", 0.3361, 0, 0.4476], ["Mo", "4i", 0.3322, 0, 0.7747], ["Mn", "2a", 0, 0, 0]], "relaxed_in": "r²SCAN", "starting_structure": "a calculated one from the Alexandria database"}, "values": {"filled_shells": {"V 3d": {"electrons_per_atom": 3.9, "centre_eV": -1.52, "lower_mark_eV": -3.3, "upper_mark_eV": -0.3}, "Mo 4d": {"electrons_per_atom": 5.5, "centre_eV": -2.33, "lower_mark_eV": -3.8, "upper_mark_eV": -0.7}, "Mn 3d": {"electrons_per_atom": 5.8, "centre_eV": -2.03, "lower_mark_eV": -3.5, "upper_mark_eV": -0.6}}, "states_at_the_fermi_level_per_eV_per_atom": 0.89, "mean_states_per_eV_per_atom_in_ranges_from_the_fermi_level": {"−1.5 to 0 eV": 1.48, "−0.3 to 0 eV": 1.13, "0 to 0.3 eV": 0.77, "0 to 1.5 eV": 0.77}, "shares_at_the_fermi_level_percent": {"V 3d": 68, "Mo 4d": 10, "Mn 3d": 6, "the rest": 16}, "states_at_the_fermi_level_per_eV_per_atom_of_its_element": {"V 3d": 0.91, "Mo 4d": 0.39, "Mn 3d": 0.52}}, "ground_state": {"method": "r²SCAN", "program": "our DFT code", "energy_above_hull_meV_per_atom": 62, "magnetic_order": "antiferromagnetic"}, "notes_on_the_results": {"notes": ["Within 1.5 eV of the Fermi level the density of states, per eV and atom and averaged over about 0.1 eV, is highest (1.74) at −0.60 eV. Within 1.5 eV of the Fermi level it is lowest (0.52) at +0.45 eV."]}, "run_times": {"this_property": ["Our DFT code, r²SCAN single point with density of states (18 atoms, 200 k-points, 1,215-point k-mesh for the density of states, spin-polarised): 2.2 min on 16 vCPUs (AMD EPYC)."]}}